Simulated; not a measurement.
{"formula": "KI", "space_group": "Fm-3m", "property": "the gap and the moments in a hybrid functional", "method": {"name": "a hybrid functional, starting from the crystal as relaxed in r²SCAN+rVV10", "program": "dft", "settings": {"hybrid": "r2SCAN0"}, "run_in": "r²SCAN0", "as_run": ["The DFT code calculated the crystal as relaxed in r²SCAN+rVV10, with no atom moved, in r²SCAN0, which has 25% exact exchange at every range, with the rest of exchange and correlation from r²SCAN."], "in_general": "Bands and any moments are made self-consistent in the hybrid from the ground state's magnetic order, with atoms held and without spin–orbit coupling. The less a crystal screens, the more exact exchange it needs. In our tests against 125 nonmagnetic solids' measured gaps, HSE06 was mostly nearer where PBE0 gave under 5 eV, which averaged 0.5 too wide. PBE0 was nearer above. Beyond 6.5 eV both fell short. The DFT code gives the levels and the moments, and our own scripts find the band edges among them.", "caveats": ["Spin–orbit coupling, which is left out, may narrow this gap. In our tests on 207 iodides, pooled over methods from PBE and r²SCAN to hybrids and G₀W₀, it took 0.2 eV off the gap in the median, and up to 0.5."]}, "notes": ["The DFT code calculated the crystal as relaxed in r²SCAN+rVV10, with no atom moved, in r²SCAN0, which has 25% exact exchange at every range, with the rest of exchange and correlation from r²SCAN."], "values": {"band_gap_by_r²SCAN0_in_eV": 6.06}, "structure": {"cell": {"a": 7.006}, "sites": [["K", "4a", 0, 0, 0], ["I", "4b", 0.5, 0.5, 0.5]], "relaxed_in": "r²SCAN+rVV10", "starting_structure": "a measured one from the Crystallography Open Database"}, "notes_on_the_results": {"notes": ["Band gap (r²SCAN0): 6.06 eV, direct, at Γ. Spin–orbit coupling, which is left out, may narrow this gap. In our tests on 207 iodides, pooled over methods from PBE and r²SCAN to hybrids and G₀W₀, it took 0.2 eV off the gap in the median, and up to 0.5. r²SCAN+rVV10's own gap is 4.58 eV, and direct."]}, "run_times": {"this_calculation": ["r²SCAN0 single point (2 atoms, 4×4×4 k-mesh): 2 s on 16 vCPUs (Intel Xeon)."]}}